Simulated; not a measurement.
{"formula": "Ag2BiO3", "space_group": "Pnn2", "property": "orbital make-up of the electronic states", "method": {"name": "r²SCAN, with Löwdin's projections of the states", "program": "our DFT code", "known_error": "In our tests on 61 crystals, our DFT code and VASP agreed within 0.05 eV on a centre and 1 point on a share nine times in ten, but another choice of orbitals often changes a share by 10 to 60% of itself, and typically moves a centre by 0.1 eV, or by 0.3 for an early metal's d and 0.7 for a metal's p."}, "notes": ["Our DFT code projects the states on free atoms' orbitals, made orthogonal by Löwdin's method, and our own script averages over energy, so counts and shares are approximate.", "A shell's centre is the mean energy of the middle 80% of its filled states, over all its element's atoms, and its marks are the means around their 10% and 90% points. Its count includes its share of the bonds, so a formally empty shell has one too.", "What a shell has below the lowest energy that is counted, as in the 2s bands of N, O and F, is left out, so its count can be short.", "Energies are from the valence-band top, and states are counted down to −12 eV, or −17 for Bi 6s. A shell may have gaps between its marks, so its centre is a mean and needn't be a level. Weight in a distant band can pull a mark far out, and the centre too.", "The shares of the highest filled and the lowest empty state are means over any states that are degenerate with them. Those within 0.3 eV can differ, since a flatter band nearby can outweigh that state.", "The rest of the states lies in shells that aren't named, such as most elements' outer s, or in no orbital, as between the atoms. Most metals' empty p shells aren't projected on, so their neighbours' counts and shares take in part of that weight.", "These states are calculated without spin–orbit coupling, which would split Bi 6p.", "The remaining notes are on the crystal's structure and ground state.", "r²SCAN puts Cu's and Ag's filled d levels too high, so such a compound's gap is typically 0.8 to 1.5 eV too narrow, and can close."], "structure": {"cell": {"a": 6.041, "b": 6.302, "c": 9.594}, "sites": [["Ag", "4c", 0.0278, 0.2466, 0], ["Ag", "4c", 0.2467, 0.4989, 0.257], ["Bi", "2a", 0, 0, 0.3555], ["Bi", "2b", 0, 0.5, 0.646], ["O", "4c", 0.1086, 0.7862, 0.5076], ["O", "4c", 0.1738, 0.8156, 0.1969], ["O", "4c", 0.197, 0.6786, 0.8187]], "relaxed_in": "r²SCAN", "starting_structure": "a measured one from the Crystallography Open Database"}, "values": {"filled_shells": {"Ag 4d": {"electrons_per_atom": 9.8, "centre_eV": -2.86, "lower_mark_eV": -4.5, "upper_mark_eV": -1.2}, "Bi 6s": {"electrons_per_atom": 1.4, "centre_eV": -9.13, "lower_mark_eV": -10.8, "upper_mark_eV": -1.9}, "Bi 6p": {"electrons_per_atom": 1.2, "centre_eV": -4.77, "lower_mark_eV": -6.0, "upper_mark_eV": -1.9}, "O 2p": {"electrons_per_atom": 5.0, "centre_eV": -3.4, "lower_mark_eV": -6.1, "upper_mark_eV": -0.9}}, "shares_within_0.3_eV_of_the_valence_band_top_percent": {"O 2p": 57, "Ag 4d": 29, "Bi 6s": 8, "Bi 6p": 1, "the rest": 5}, "shares_within_0.3_eV_of_the_conduction_band_bottom_percent": {"O 2p": 53, "Bi 6s": 23, "Bi 6p": 6, "Ag 4d": 5, "the rest": 13}, "shares_of_the_highest_filled_state_percent": {"O 2p": 68, "Ag 4d": 16, "Bi 6s": 14, "the rest": 2}, "shares_of_the_lowest_empty_state_percent": {"O 2p": 51, "Bi 6s": 25, "Bi 6p": 12, "Ag 4d": 5, "the rest": 8}}, "ground_state": {"method": "r²SCAN", "program": "our DFT code", "energy_above_hull_meV_per_atom": 0, "magnetic_order": "none"}, "notes_on_the_results": {"notes": ["The remaining notes are on the crystal's structure and ground state.", "The crystal's relaxation began in space group Pc with 24 atoms in the primitive cell, and ended within 0.03 Å of the higher symmetry of space group Pnn2."]}, "run_times": {"this_property": ["Our DFT code, r²SCAN single point with density of states (24 atoms, 48 k-points, 486-point k-mesh for the density of states): 2.1 min on 16 vCPUs (AMD EPYC)."]}}